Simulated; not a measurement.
{"material": "amorphous Ni₄₅P₂₃Si₁₈Cu₁₄", "nominal_atomic_percent": {"Cu": 14.0, "Ni": 45.0, "P": 23.0, "Si": 18.0}, "how_its_cells_were_made": "The learned potential PET-MAD-S 1.6 cooled 6 melts of about 100 atoms (starting temperature 1300 to 1500 K) at 14 to 16 K/ps, with its pressure corrected to DFT's, to 45% of their starting temperature, and then to 300 K in a few ps. VASP, in r²SCAN at one k-point, without spin, then relaxed each glass's atoms and volume at 0 K. So fast a quench leaves more disorder than a real glass has, and the composition may really crystallise or unmix.", "cell": "Number 3 of 6. One cell's values scatter about the glass's.", "atoms_in_the_cell": {"Cu": 14, "Ni": 44, "P": 22, "Si": 18}, "structure": {"method": "A learned potential's quench, relaxed in r²SCAN by VASP.", "cubic_cell_side_angstrom": 10.645, "positions_angstrom": {"Cu": [[3.34, 6.15, 3.14], [10.63, 6.1, 3.42], [6.31, 3.13, 1.5], [6.79, 5.63, 1.39], [0.55, 6.46, 10.32], [4.5, 6.58, 0.45], [1.73, 4.7, 1.94], [5.46, 0.11, 7.66], [0.36, 1.91, 4.88], [2.81, 3.86, 4.08], [8.61, 6.68, 10.61], [9.28, 0.15, 6.15], [5.67, 4.88, 8.19], [6.3, 4.54, 3.62]], "Ni": [[8.66, 4.02, 1.02], [2.27, 2.3, 8.18], [0.53, 1.51, 0.62], [3.84, 7.83, 4.92], [1.8, 6.65, 8.13], [0.08, 8.76, 2.67], [1.47, 3.86, 6.23], [6.44, 6.76, 6.33], [7.58, 0.81, 2.48], [1.82, 4.44, 9.74], [7.94, 5.95, 8.23], [3.29, 10.33, 5.78], [0.32, 8.68, 7.27], [6.3, 2.68, 6.67], [1.71, 0.01, 3.77], [3.54, 10.39, 1.99], [3.88, 3.74, 7.06], [10.27, 3.5, 2.89], [10.06, 0.81, 2.72], [5.98, 10.05, 1.1], [3.6, 8.08, 9.21], [8.38, 3.68, 4.82], [9.63, 4.59, 9.47], [4.65, 8.14, 2.42], [6.45, 2.01, 4.29], [9.25, 0.72, 9.79], [8.79, 7.85, 6.81], [4.66, 5.37, 5.24], [5.88, 9.28, 5.74], [8.09, 9.12, 10.48], [1.4, 8.48, 5.01], [0.37, 6.31, 5.97], [4.26, 4.05, 10.34], [4.16, 6.69, 7.26], [6.7, 9.09, 3.34], [2.02, 10.44, 7.91], [8.29, 7.18, 3.06], [4.89, 1.52, 0.15], [3.63, 2.81, 1.9], [3.86, 1.48, 4.0], [7.73, 1.06, 7.93], [2.46, 10.37, 10.38], [7.59, 2.53, 10.0], [9.51, 4.45, 6.91]], "P": [[10.51, 4.38, 4.92], [4.21, 8.99, 0.39], [1.25, 10.35, 1.65], [0.7, 0.97, 9.17], [9.04, 2.68, 8.28], [7.31, 4.72, 6.45], [1.3, 6.97, 1.8], [8.96, 1.83, 1.09], [5.46, 8.44, 7.83], [3.58, 5.74, 9.14], [8.65, 1.49, 4.32], [7.31, 4.74, 9.95], [5.4, 1.22, 2.37], [4.58, 4.77, 1.81], [0.21, 3.77, 0.53], [3.78, 0.87, 8.92], [6.97, 0.58, 5.95], [8.5, 4.97, 2.99], [0.97, 10.48, 5.92], [4.84, 3.21, 5.11], [7.45, 8.01, 8.64], [7.61, 8.09, 5.02]], "Si": [[10.2, 8.47, 0.41], [4.58, 9.91, 4.0], [2.57, 2.4, 10.58], [1.61, 2.11, 2.73], [1.25, 8.67, 9.33], [10.19, 6.42, 8.09], [2.74, 1.96, 5.95], [9.92, 7.9, 4.75], [6.8, 0.33, 9.87], [5.55, 2.54, 8.8], [2.69, 8.42, 6.93], [2.5, 8.49, 3.06], [2.57, 5.94, 5.76], [6.78, 7.91, 1.33], [5.81, 6.88, 4.01], [8.63, 9.51, 2.11], [9.15, 9.65, 8.32], [0.49, 3.51, 8.2]]}}, "density": {"method": "The volume that VASP's r²SCAN gave after the learned potential's quench.", "known_error": "Against 31 measured amorphous metals it was 3% high on average, and its root-mean-square error in a change was 9%.", "g_per_cm3": 6.41}, "resistivity": {"method": "Calculated by the Kubo–Greenwood formula, in r²SCAN without spin, by our plane-wave PAW DFT code, at 500 eV on a shifted 3×3×3 mesh. The formula's delta function is broadened to a half-width of 0.1 eV at 1/e of its height. The conductivity is averaged over the axes. The structure is VASP's relaxed one, with no thermal motion, so the temperature enters only by the Fermi function. Spin–orbit coupling, localisation beyond the cell, and a real sample's impurities, voids and surfaces are left out.", "known_error": "It narrowly missed our bar on 93 measured amorphous metals with under 40% of Mn, Fe and Co. It was about 10% low on average, and the root-mean-square error of the logarithm was 26% (32% among films), against 53% for one constant. By a split made afterwards, the 71 that are based on transition metals give 21% against 28%, with 83% of clearly different pairs in the right order, where our bar is 85%. All ten that measure over 300 µΩ cm came out at 0.4 to 0.7 of that. Only one of the 93 held nitrogen, and none was a boride or phosphide of an early transition metal.", "at_300_k_microohm_cm": 194.0, "at_other_broadenings_microohm_cm": {"0.05 eV": 223.0, "0.2 eV": 188.0, "0.4 eV": 177.0}, "notes_on_the_results": {"cautions": ["Among the checked alloys that were calculated at 100 to 200 µΩ cm, one constant did as well as this method (22%), so a small difference from another such alloy may not be real."]}}, "density_of_states": {"method": "Our sums over the same levels, in r²SCAN without spin, by our plane-wave PAW DFT code, each broadened by exp(−x²/s²) with s = 0.15 eV, and counting both spins.", "known_error": "It wasn't checked against measurements. A measured Sommerfeld coefficient is larger than the bare one, by the electrons' coupling to vibrations and spins.", "at_the_fermi_level_per_ev_and_atom": 0.38}, "run_times": ["r²SCAN ground state and Kubo–Greenwood sums in our DFT code (98 atoms): 208 s on 16 vCPUs (AMD EPYC)."]}